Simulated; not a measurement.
{"formula": "NiPt2Se4", "space_group": "Fd-3m", "property": "orbital make-up of the electronic states", "method": {"name": "r²SCAN, with Löwdin's projections of the states", "program": "our DFT code", "known_error": "In our tests on 61 crystals, our DFT code and VASP agreed within 0.05 eV on a centre and 1 point on a share nine times in ten, but another choice of orbitals often changes a share by 10 to 60% of itself, and typically moves a centre by 0.1 eV, or by 0.3 for an early metal's d and 0.7 for a metal's p."}, "notes": ["Our DFT code projects the states on free atoms' orbitals, made orthogonal by Löwdin's method, and our own script averages over energy, so counts and shares are approximate.", "A shell's centre is the mean energy of the middle 80% of its filled states, over all its element's atoms, and its marks are the means around their 10% and 90% points. Its count includes its share of the bonds, so a formally empty shell has one too.", "Energies are from the Fermi level, and states are counted down to −12 eV, or −17 for Se 4p. A shell may have gaps between its marks, so its centre is a mean and needn't be a level. Weight in a distant band can pull a mark far out, and the centre too.", "Densities of states are of both spins, and are converged to about 5%, except beside narrow peaks and in dips. Those at the Fermi level are averaged over about 0.1 eV, so beside a steep edge they take in its tail.", "The rest of the states lies in shells that aren't named, such as most elements' outer s, or in no orbital, as between the atoms. Most metals' empty p shells aren't projected on, so their neighbours' counts and shares take in part of that weight.", "These states are calculated without spin–orbit coupling, which would split Pt 5d and Se 4p."], "values": {"filled_shells": {"Ni 3d": {"electrons_per_atom": 8.9, "centre_eV": -1.64, "lower_mark_eV": -3.5, "upper_mark_eV": -0.7}, "Pt 5d": {"electrons_per_atom": 8.5, "centre_eV": -4.4, "lower_mark_eV": -6.4, "upper_mark_eV": -2.3}, "Se 4p": {"electrons_per_atom": 4.4, "centre_eV": -4.55, "lower_mark_eV": -7.0, "upper_mark_eV": -1.4}}, "states_at_the_fermi_level_per_eV_per_atom": 0.25, "mean_states_per_eV_per_atom_in_ranges_from_the_fermi_level": {"−1.5 to 0 eV": 0.7, "−0.3 to 0 eV": 0.3, "0 to 0.3 eV": 0.29, "0 to 1.5 eV": 0.6}, "shares_at_the_fermi_level_percent": {"Se 4p": 43, "Ni 3d": 34, "Pt 5d": 15, "the rest": 8}, "states_at_the_fermi_level_per_eV_per_atom_of_its_element": {"Ni 3d": 0.58, "Pt 5d": 0.13, "Se 4p": 0.18}}, "structure": {"origin_choice": 2, "cell": {"a": 10.324}, "sites": [["Ni", "8a", 0.125, 0.125, 0.125], ["Pt", "16d", 0.5, 0.5, 0.5], ["Se", "32e", 0.2553, 0.2553, 0.2553]], "relaxed_in": "r²SCAN", "starting_structure": "a calculated one from the Alexandria database"}, "ground_state": {"method": "r²SCAN", "program": "our DFT code", "energy_above_hull_meV_per_atom": 36, "magnetic_order": "none"}, "notes_on_the_results": {"notes": ["Within 1.5 eV of the Fermi level the density of states, per eV and atom and averaged over about 0.1 eV, is highest (1.10) at −1.35 eV. It stays above half of that from −1.83 to −0.73 eV, which reaches beyond those 1.5 eV. Within 1.5 eV of the Fermi level it is lowest (0.21) at +0.10 eV."]}, "run_times": {"this_property": ["Our DFT code, r²SCAN single point with density of states (14 atoms, 6×6×6 k-mesh, 11×11×11 k-mesh for the density of states): 9 s on 16 vCPUs (AMD EPYC)."]}}